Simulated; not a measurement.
{"step": "SiH2N(CH3)2* → SiHN(CH3)2* + H*", "face": "C54-TiSi₂(131)", "about": "Part of a network of reactions for the thermal atomic layer deposition of TiSi2 on itself. The slab was cut from the crystal at rev-vdW-DF2's lattice (a = 4.805, b = 8.267, c = 8.541 Å), and is 7.5 Å thick, with its lowest 50% of atoms held and Si and Ti outermost. In rev-vdW-DF2 its surface energy is 10% above that of the lowest face that was tried, (111), at chemical potentials midway between those of the film's equilibria with its two neighbouring solids. In rev-vdW-DF2's tests of this slab with Cl, CO and an adatom, a finer k-mesh than the energies' moved an energy of adsorption by up to 0.01 eV (0.8%), a wider cell (where the site was the same) by 0.008 eV (0.5%), and more held layers by 0.01 eV (0.7%), where the percentages are of those energies' mean size. By rev-vdW-DF2's static energies this ending would take up more Si even at the film's Si-poor limit, so a lone fragment here binds to a face that would probably be partly covered. The film is taken to be this form of the crystal, though it may grow in another, or be amorphous.", "method": "Plane-wave PAW DFT in our DFT code. rev-vdW-DF2 made the structures and vibrations, from starts that learned potentials proposed, and r²SCAN+rVV10, optB88-vdW and RPBE are single points on those structures. optB88-vdW is close kin to rev-vdW-DF2, so their agreement shows little, and RPBE has no dispersion, so it binds large fragments too weakly. A star marks what is adsorbed. Each fragment is alone in its cell on a clean face, where a film that grows is crowded and rough. Energies are electronic, with no zero-point energy unless they say so. The slab is Ti24Si48, with its lowest 36 atoms held, in a cell of 1.11 nm² by 25 Å, with a dipole correction. Its k-mesh is 2×2 shifted for structures and 3×3 shifted for energies, which are extrapolated from a Gaussian smearing of 0.2 eV. Each energy had a search for lower electronic states. rev-vdW-DF2's also tested for a magnet, and the other methods have spin only where it found one. Wavenumbers are with the slab held still, so by the reduced mass the stretch of a bond to one of its atoms is too low, by up to about half where that atom is much the lighter. Reactants and products are each at their lowest found, and apart, from runs that aren't among those timed here. Atoms count as bonded within 1.22 times the sum of their covalent radii plus 0.1 Å, and hollows of different stacking aren't told apart.", "search": "The learned potential PET-MAD began 18 scans and 40 guesses with the bonds half made, and refined the lowest, which it also tried at 24 other places. Another learned potential climbed from 32 copies of the lowest tops. DFT tried 3 of the lowest paths, and a lower one may exist. Moves between sites and conformers are taken to be faster than the step. One calculator jumped between all these structures, which is the likely cause of any warning on its trajectory's energy.", "known_errors": ["Against 15 barriers of small molecules on Ru, Rh, Ir and NiAl, derived from measurements (three are those of functionals that match molecular beams, one of them RPBE), the mean absolute error was 0.41 eV (46% of the mean size) in rev-vdW-DF2, 0.50 (55%) in r²SCAN+rVV10, 0.35 (39%) in optB88-vdW and 0.16 (18%) in RPBE. On average rev-vdW-DF2 put the 7 from the gas 0.56 eV (77%) too low, the 5 splittings on the surface 0.29 eV (31%) too low and the 3 recombinations 0.28 eV (22%) too high. In rev-vdW-DF2, 29 differences between them of over 0.2 eV (0.87 on average) were 58% off, and 86% had the right sign. So rev-vdW-DF2 missed our pass mark (0.2 eV and 25%, with differences under 50% off and 85% right in sign). RPBE met it. Trends between faces are barely tested. No measured case had a halogen, a precursor or a large ligand, or was on Mo or a silicide.", "A random 162 steps were searched again on PET-MAD alone, about three times as hard and from another seed. In rev-vdW-DF2 its top was over 0.1 eV lower (about 14% of a typical barrier) in 24, and that much higher in 11. Only 10 of the lower ones were converged saddles that lead to the products, and those were at most 0.5 eV lower.", "As a test of the program alone, VASP made r²SCAN+rVV10 single points on the same structures for 1099 steps of smaller fragments without spin. Its barriers differed from our DFT code's by a mean 0.004 eV (0.6% of their mean size), and by at most 0.03."], "outcome": "The top is a saddle that was converged on DFT's forces, with a negative curvature along its mode. DFT relaxations from its two sides gave the structures before and after it. Those could stop at 0.05 eV/Å, so either may be a shelf and no true minimum.", "reaction_energy_eV": {"rev-vdW-DF2": -0.04, "r²SCAN+rVV10": -0.03, "optB88-vdW": 0.01, "RPBE": -0.01, "range": "0.05 eV, of values near zero (0.05 eV without RPBE)", "signs": "too near zero to tell"}, "in_rev-vdW-DF2": {"apart": {"SiH2N(CH3)2*": "N to 1 Ti; Si to 3 Si and 2 Ti; H to 1 Ti", "SiHN(CH3)2*": "N to 1 Ti; Si to 3 Si and 2 Ti; H to 1 Ti", "H*": "H to 2 Ti"}, "along_the_path": {"before": {"eV_against_the_top_on_the_structures_mesh": -0.56, "parting_Si10–H11_Å": 1.64, "bonded": "N to 1 Ti; Si to 3 Si and 2 Ti; H to 1 Ti"}, "top": {"eV_against_the_top_on_the_structures_mesh": 0.0, "parting_Si10–H11_Å": 3.18, "bonded": "N to 1 Ti; Si to 3 Si and 2 Ti; H to 1 Ti"}, "after": {"eV_against_the_top_on_the_structures_mesh": -0.57, "parting_Si10–H11_Å": 3.37, "bonded": "N to 1 Ti; Si to 3 Si and 2 Ti; H to 1 Si and 1 Ti; H to 1 Ti"}}, "at_the_top": {"bonds_to_the_slab_Å": {"N5–Ti(s)": [2.18], "Si10–Si(s)": [2.44, 2.48, 2.51], "Si10–Ti(s)": [2.77, 3.03], "H11–Ti(s)": [1.77]}, "own_bonds_Å": {"C1–N5": 1.48, "N5–C6": 1.48, "N5–Si10": 1.91, "Si10–H12": 1.51}, "bader_charge_e": -0.67, "bader_charges_e": {"C1": 0.29, "N5": -1.36, "C6": 0.29, "Si10": 1.11}, "work_function_eV": {"clean": 4.38, "with_it": 4.19}, "d_band_centre_of_the_bonded_atoms_when_clean_eV": 0.95, "largest_move_of_a_slab_atom_Å": 0.15, "wavenumbers_cm-1": "201i 68 107 153 171 203 203 232 242 271 305 362 395 422 503 835 884 1011 1070 1088 1127 1197 1384 1410 1416 1431 1436 1447 1482 2027 2893 2896 2960 2965 3005 3007", "structure_Å": "C1 0.00 0.00 2.91; H2 -0.50 -0.93 3.24; H3 0.32 0.56 3.81; H4 -0.73 0.61 2.36; N5 1.18 -0.32 2.07; C6 2.19 -0.96 2.94; H7 2.39 -0.33 3.82; H8 1.83 -1.95 3.28; H9 3.13 -1.11 2.39; Si10 1.88 1.26 1.25; H11 4.39 3.21 1.43; H12 2.21 1.93 2.56; Ti(s) 0.84 -1.00 0.03; Si(s) 3.06 0.15 -0.57; Si(s) 0.13 1.47 -0.50; Si(s) 1.91 3.35 -0.14; Ti(s) 4.46 2.21 -0.02"}}, "run_times": ["a search for a fragment's poses with the learned potential PET-MAD (84 atoms): 326 s on 16 vCPUs (AMD EPYC).", "a search for a step's saddles with the learned potential PET-MAD (84 atoms): 763 s on 16 vCPUs (AMD EPYC).", "rev-vdW-DF2 search for a saddle and its ends in our DFT code, with the learned potential PET-MAD choosing the steps, 2 runs (84 atoms): 122 to 3,020 s each on 16 vCPUs (AMD EPYC, Intel Xeon).", "rev-vdW-DF2 relaxation of a slab in our DFT code (72 atoms): 31 s on 16 vCPUs (AMD EPYC).", "rev-vdW-DF2 single point on a slab in our DFT code, with a search for lower electronic states, 3 runs (72 to 84 atoms): 14 to 378 s each on 16 vCPUs (AMD EPYC).", "r²SCAN+rVV10 single point on a slab in our DFT code, with a search for lower electronic states, 2 runs (72 to 84 atoms): 104 to 155 s each on 16 vCPUs (AMD EPYC, Intel Xeon).", "optB88-vdW single point on a slab in our DFT code, with a search for lower electronic states, 2 runs (72 to 84 atoms): 31 to 43 s each on 16 vCPUs (AMD EPYC).", "RPBE single point on a slab in our DFT code, with a search for lower electronic states, 2 runs (72 to 84 atoms): 40 to 43 s each on 16 vCPUs (Intel Xeon).", "searches for saddles and their ends with a learned potential, and not DFT (84 atoms): 19 s on one shared H100.", "rev-vdW-DF2 force constants of an adsorbate by finite differences in our DFT code, 2 runs (84 atoms): 336 to 428 s each on 16 vCPUs (AMD EPYC, Intel Xeon)."]}